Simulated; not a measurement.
{"reaction": "GeMe3(CH2tBu) → GeMe3 + CH2tBu", "what": "Loss of CH2tBu from trimethyl(neopentyl)germane as a radical, in the gas", "ligands": {"Me": "methyl", "CH2tBu": "neopentyl"}, "about": "Each species is calculated as one uncharged molecule in vacuum, in its lowest form found, whatever its form in a real solid, liquid or vapour. Molecules are chosen to fill series, and some have never been made.", "series": ["Loss of CH2tBu from MMe3(CH2tBu) as a radical, in the gas", "Loss of X from GeMe3X as a radical, in the gas"], "method": {"program": "The DFT code, in Gaussian basis sets, with all electrons and scalar relativity (X2C).", "structures": "Shapes, conformers and spins were searched with the learned potential OrbMol-v2. The lowest few of each spin were then relaxed in PBE0-D3(BJ), which also gave the harmonic vibrations. That used x2c-TZVPPall on C and H, and the energies' basis on other atoms.", "energies": "Single points on those structures, each with a search for lower electronic states, in x2c-TZVPPall (quadruple zeta from K on) with added diffuse functions, and with no counterpoise correction. Open shells are unrestricted, and so is a singlet where that lowers it. Each species has the spin that is lowest in ωB97M-V, which is the main method. ωB97M(2) is a double hybrid.", "CCSD(T)": "On restricted Hartree–Fock orbitals, in x2c-TZVPPall, plus MP2's change on going to x2c-QZVPPall with added diffuse functions. Hf to Hg instead have cc-pwCVTZ-PP and cc-pwCVQZ-PP, with core potentials. The valence is correlated, with any shells just under it, and the rest is frozen. It isn't extrapolated to a complete basis.", "thermal_terms": "An ideal gas at 1 bar, of rigid rotors with PBE0-D3(BJ)'s unscaled harmonic vibrations. The entropy of modes under about 100 cm⁻¹ is damped by Grimme's formula. Only one conformer counts, so entropies and free energies of floppy molecules are rough. All the methods share these terms, and the spin–orbit shift.", "charges_and_bond_orders": "Intrinsic charges and spin populations come from the DFT code's own form of intrinsic atomic orbitals, and bond orders are Wiberg–Mayer indices in similar orbitals.", "spin_orbit_coupling": "Only degenerate radicals' first-order lowering is counted, from their PBE0 orbitals, or for a free atom from the DFT code's built-in PBE atom."}, "check_against_measurements": "On 36 measured main-group bond enthalpies (nearly all to H, halogens or alkyls, and none of them to Ga or In), ωB97M-V is off by a mean of 10 kJ/mol (3.1%), and passes the marks that were set beforehand. Its changes between like molecules are 18% off, and 40 of the 40 clear ones have the right sign. The other methods' mean errors are PBE0-D3(BJ) 4.7% on 39, r²SCAN-D4 5.4% on 39, ωB97M(2) 3.3%, CCSD(T) 3.3% on 38. Cases that the two ωB97M functionals were probably fitted to don't count for those.", "check_of_the_search": "Of 139 random reactions that were searched again, with 2.5 times the effort and other random starts, 0 of 263 species and 2 of 32 saddles came out over 4 kJ/mol lower. The largest fall in a barrier was 41 kJ/mol (13%). The reaction enthalpies moved by a mean of 0.1 kJ/mol (0.04%). That leaves out 1 whose repeat hadn't ended.", "products_less_reactants": {"enthalpy_at_298_K_kJ_per_mol": {"ωB97M-V": 323.3, "PBE0-D3(BJ)": 310.5, "r²SCAN-D4": 293.5, "ωB97M(2)": 330.3, "CCSD(T)": 328.6}, "agreement": "The 5 values agree on its sign. They span 37 kJ/mol, or 11% of ωB97M-V's.", "its_parts_kJ_per_mol": {"ωB97M-V electronic energy": 337.5, "spin–orbit shift": 0.0, "PBE0-D3(BJ) zero-point energy": -17.5, "heating to 298 K": 3.3}, "PBE0-D3(BJ)_entropy_at_298_K_J_per_mol_K": 200, "ωB97M-V_Gibbs_energy_at_1_bar_kJ_per_mol": {"298 K": 264, "500 K": 222, "700 K": 181}, "D3(BJ)_dispersion's_part_of_PBE0's_value_kJ_per_mol": 19.8}, "the_broken_bond_in_PBE0-D3(BJ)": {"ligand": "CH2tBu", "distances_Å": {"Ge–C": 1.969}, "bond_order": 0.89, "relaxed_force_constant_N_per_m": 239, "ligand's_intrinsic_charge_e": -0.23, "ligand's_Bader_charge_e": -0.38, "electronic_energy_to_part_the_unrelaxed_fragments_kJ_per_mol": 362, "their_relaxation_afterwards_kJ_per_mol": {"the rest": -1, "the ligand": -37}}, "ceilings_on_the_rate": {"method": "A rough ceiling, as no path was searched: the equilibrium constant, times the rate at which the two products would rejoin if every collision of hard spheres 5 Å across did so, and at most kT/h. A barrier to rejoining, a change of spin or the need to line up makes the real rate lower, perhaps by powers of ten. It's the forward rate alone, in the high-pressure limit, so a small molecule at a reactor's pressure can be far slower, and a surface far faster. The rates aren't checked against measurements, and an error of 10 kJ/mol changes one 8-fold at 300 °C. The methods share their entropies, whose error can be tenfold too, and isn't in the spread.", "200 °C": {"log10_of_the_rate_per_s": {"ωB97M-V": -15.4, "PBE0-D3(BJ)": -14.0, "r²SCAN-D4": -12.1, "ωB97M(2)": -16.1, "CCSD(T)": -16.0}, "spread_across_methods_in_powers_of_ten": 4.1, "in_ωB97M-V": {"set_by": "the products' parting", "ΔH_kJ_per_mol": 323, "log10_of_the_prefactor_of_exp(−ΔH/RT)_per_s": 20.3}}, "300 °C": {"log10_of_the_rate_per_s": {"ωB97M-V": -9.2, "PBE0-D3(BJ)": -8.0, "r²SCAN-D4": -6.4, "ωB97M(2)": -9.8, "CCSD(T)": -9.6}, "spread_across_methods_in_powers_of_ten": 3.4, "in_ωB97M-V": {"set_by": "the products' parting", "ΔH_kJ_per_mol": 322, "log10_of_the_prefactor_of_exp(−ΔH/RT)_per_s": 20.2}}, "400 °C": {"log10_of_the_rate_per_s": {"ωB97M-V": -4.8, "PBE0-D3(BJ)": -3.8, "r²SCAN-D4": -2.5, "ωB97M(2)": -5.3, "CCSD(T)": -5.2}, "spread_across_methods_in_powers_of_ten": 2.9, "in_ωB97M-V": {"set_by": "the products' parting", "ΔH_kJ_per_mol": 322, "log10_of_the_prefactor_of_exp(−ΔH/RT)_per_s": 20.2}}}, "species": [{"species": "GeMe3(CH2tBu)", "name": "trimethyl(neopentyl)germane", "formula": "C8H20Ge", "spin": "singlet", "starts_relaxed": {"by the learned potential": 32, "by DFT, until clearly higher": 2}, "in_PBE0-D3(BJ)": {"bonds_to_the_centre": [{"ligand": "Me", "count": 3, "distances_Å": {"Ge–C": 1.955}, "bond_order": 0.91, "relaxed_force_constant_N_per_m": 253, "ligand's_intrinsic_charge_e": -0.26}, {"ligand": "CH2tBu", "count": 1, "distances_Å": {"Ge–C": 1.969}, "bond_order": 0.89, "relaxed_force_constant_N_per_m": 239, "ligand's_intrinsic_charge_e": -0.23}], "angles_degrees": {"C–Ge–C": [106, 108, 109, 111, 115]}, "centre's_charge_e": {"intrinsic": 0.99, "Bader": 1.59}, "dipole_moment_D": 0.1, "highest_filled_level_eV": -7.56, "orbital_gap_eV": 7.27, "zero_point_energy_kJ_per_mol": 681.9, "entropy_at_298_K_J_per_mol_K": 494, "strongest_harmonic_infrared_bands_[cm⁻¹,km/mol]": [[603, 52], [839, 137], [3029, 57], [3112, 114], [3138, 74]], "atoms_Å": "Ge 0.000 0.000 0.000; C 0.078 0.227 1.940; H -0.052 -0.737 2.434; H 1.033 0.649 2.252; H -0.718 0.894 2.276; C 1.467 -1.168 -0.554; H 2.436 -0.761 -0.263; H 1.463 -1.317 -1.635; H 1.347 -2.140 -0.073; C -1.683 -0.892 -0.437; H -1.756 -1.848 0.083; H -2.533 -0.275 -0.142; H -1.750 -1.078 -1.510; C 0.821 3.976 -1.570; C 1.217 2.572 -1.115; C 2.023 2.681 0.176; C 2.081 1.935 -2.201; C -0.060 1.751 -0.898; H 0.226 4.481 -0.804; H 1.704 4.589 -1.769; H 0.225 3.936 -2.485; H 1.415 3.092 0.986; H 2.887 3.335 0.039; H 2.395 1.706 0.497; H 2.975 2.536 -2.383; H 1.530 1.862 -3.142; H 2.403 0.932 -1.922; H -0.763 2.337 -0.294; H -0.554 1.594 -1.862"}}, {"species": "GeMe3", "name": "trimethylgermanium", "formula": "C3H9Ge", "spin": "doublet", "⟨S²⟩_in_ωB97M-V": 0.751, "starts_relaxed": {"by the learned potential": 16, "by DFT, until clearly higher": 1}, "in_PBE0-D3(BJ)": {"bonds_to_the_centre": [{"ligand": "Me", "count": 3, "distances_Å": {"Ge–C": 1.962}, "bond_order": 0.94, "relaxed_force_constant_N_per_m": 238, "ligand's_intrinsic_charge_e": -0.24}], "angles_degrees": {"C–Ge–C": [110]}, "centre's_charge_e": {"intrinsic": 0.71, "Bader": 1.12}, "centre's_intrinsic_spin_population": 0.85, "dipole_moment_D": 0.63, "highest_filled_level_eV": -5.24, "orbital_gap_eV": 3.33, "zero_point_energy_kJ_per_mol": 285.1, "entropy_at_298_K_J_per_mol_K": 354, "strongest_harmonic_infrared_bands_[cm⁻¹,km/mol]": [[592, 64], [840, 120], [3043, 33], [3132, 24], [3158, 20]], "atoms_Å": "Ge 0.000 0.000 0.000; C 1.305 0.403 -1.408; H 0.815 0.469 -2.379; H 1.784 1.363 -1.193; H 2.074 -0.368 -1.454; C -1.364 1.409 0.058; H -0.885 2.368 0.274; H -2.096 1.201 0.838; H -1.881 1.484 -0.898; C 0.912 -0.106 1.733; H 1.391 0.853 1.950; H 1.676 -0.882 1.718; H 0.201 -0.328 2.529"}}, {"species": "CH2tBu", "name": "neopentyl radical", "formula": "C5H11", "smiles": "[CH2]C(C)(C)C", "spin": "doublet", "⟨S²⟩_in_ωB97M-V": 0.753}], "run_times": ["search over shapes, conformers and spins, with the learned potential OrbMol-v2, 3 runs (13 to 29 atoms): 27 to 200 s each on 4 vCPUs (AMD EPYC).", "PBE0-D3(BJ) relaxations and vibrations, in the DFT code (29 atoms): 190 s on 16 vCPUs (AMD EPYC).", "single points in four functionals, with PBE0's charges and bond orders, in the DFT code (29 atoms): 97 s on 16 vCPUs (AMD EPYC).", "PBE0-D3(BJ) relaxations and vibrations, in the DFT code, 2 runs (13 to 16 atoms): 67 to 80 s each on 4 vCPUs (AMD EPYC).", "single points in four functionals, with PBE0's charges and bond orders, in the DFT code, 2 runs (13 to 16 atoms): 63 to 75 s each on 4 vCPUs (AMD EPYC).", "CCSD(T) in a triple-zeta basis, and MP2 in a quadruple-zeta one, in the DFT code (29 atoms): 29 s on one H200.", "CCSD(T) in a triple-zeta basis, and MP2 in a quadruple-zeta one, in the DFT code, 2 runs (13 to 16 atoms): 96 to 175 s each on 16 vCPUs (AMD EPYC).", "PBE0-D3(BJ) single points of the two unrelaxed fragments, in the DFT code (13 atoms): 8 s on 8 vCPUs (Intel Xeon)."]}